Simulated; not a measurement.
{"formula": "C16H14NPS2", "space_group": "Pc", "property": "effective masses", "method": {"name": "r²SCAN+rVV10 without spin–orbit coupling or phonons, as the bare bands' conductivity masses, averaged over each edge's carriers at 300 K", "program": "The DFT code and BoltzTraP2 26.3.1"}, "notes": ["A carrier's mass is the harmonic mean over directions.", "The distance to the next band is the least at one k-point, among the states within 0.1 eV of the edge.", "A density-of-states mass gives the effective density of states at 300 K, and can lie under the conductivity mass where a band isn't parabolic.", "Values are capped at 50 mₑ. A heavier mass is only rough, and the interpolation's noise can make it far too light.", "Coordinates of k are in the reciprocal axes of the conventional cell.", "The remaining notes are on the crystal's structure and ground state.", "In a crystal of molecules, the gap in r²SCAN+rVV10 was typically 35 to 45% narrower than by G₀W₀ in our tests."], "structure": {"cell": {"a": 8.684, "b": 9.541, "c": 9.219, "beta": 106.22}, "sites": [["C", "2a", 0, 0.0102, 0], ["C", "2a", 0.0128, 0.3729, 0.4208], ["C", "2a", 0.0572, 0.2947, 0.3118], ["C", "2a", 0.1066, 0.1159, 0.0482], ["C", "2a", 0.1136, 0.3815, 0.5671], ["C", "2a", 0.2032, 0.2228, 0.3487], ["C", "2a", 0.2586, 0.3096, 0.6051], ["C", "2a", 0.3024, 0.2294, 0.4971], ["C", "2a", 0.4102, 0.2325, 0.1572], ["C", "2a", 0.4574, 0.1955, 0.0289], ["C", "2a", 0.4767, 0.3518, 0.2387], ["C", "2a", 0.5683, 0.2763, 0.983], ["C", "2a", 0.5876, 0.4324, 0.192], ["C", "2a", 0.6343, 0.395, 0.0649], ["C", "2a", 0.7526, 0.0578, 0.3005], ["C", "2a", 0.8877, 0.1694, 0.8104], ["H", "2a", 0.0014, 0.0917, 0.5519], ["H", "2a", 0.0787, 0.4432, 0.6515], ["H", "2a", 0.337, 0.3146, 0.7193], ["H", "2a", 0.4153, 0.1724, 0.5287], ["H", "2a", 0.4064, 0.1034, 0.9635], ["H", "2a", 0.4412, 0.3835, 0.3376], ["H", "2a", 0.6028, 0.2468, 0.8826], ["H", "2a", 0.636, 0.4731, 0.7531], ["H", "2a", 0.6369, 0.0111, 0.2966], ["H", "2a", 0.7207, 0.4595, 0.0302], ["H", "2a", 0.7552, 0.079, 0.1851], ["H", "2a", 0.7699, 0.1537, 0.3666], ["H", "2a", 0.8985, 0.4271, 0.3906], ["H", "2a", 0.9768, 0.2894, 0.1984], ["P", "2a", 0.2728, 0.1141, 0.2166], ["N", "2a", 0.8802, 0.0397, 0.8711], ["S", "2a", 0.054, 0.2561, 0.9224], ["S", "2a", 0.7586, 0.2335, 0.6557]], "relaxed_in": "r²SCAN+rVV10", "starting_structure": "a measured one from the Crystallography Open Database"}, "values": {"electron_mass_mₑ": 14, "electron_masses_by_direction_mₑ": {"at 14° from [101]": 9.0, "along b": 18, "at 10° from [10−1]": 23}, "electron_density_of_states_mass_mₑ": 11, "effective_density_of_conduction_states_at_300_K_per_cm3": 9.3e+20, "conduction_bottom_at": "near k = (0.07, 0.5, 0.32)", "distance_to_the_next_conduction_band_eV": 0.0, "hole_mass_mₑ": 25, "hole_masses_by_direction_mₑ": {"at 8° from [101]": 16, "at 12° from [10−1]": 24, "along b": "over 50"}, "hole_density_of_states_mass_mₑ": 12, "effective_density_of_valence_states_at_300_K_per_cm3": 1.1e+21, "valence_top_at": "Γ", "distance_to_the_next_valence_band_eV": 0.0}, "ground_state": {"method": "r²SCAN+rVV10", "program": "dft", "energy_above_hull_meV_per_atom": 213, "magnetic_order": "none"}, "notes_on_the_results": {"notes": ["Holes, whose edge lies at Γ: 15.7 mₑ at 8° from [101], 23.7 at 12° from [10−1] and 74 along b, with a harmonic mean of 25.2. Their density-of-states mass, with all bands and valleys, is 12.3 mₑ. At the edge's own wavevector, the next band lies 0.07 eV lower. Among the states within 0.1 eV of the edge, that vertical distance falls to zero."], "on_the_method": {"known_error": "We have no test on crystals of molecules or on bands as narrow as its electrons' and holes', whose masses depend strongly on the functional, and whose real carriers often hop as small polarons."}}, "run_times": {"this_property": ["r²SCAN+rVV10 single point with band energies, 5 runs (68 atoms, 16 k-points): from 21 s (bands at 1 k-point) to 3.9 min (bands at 320 k-points) on 16 vCPUs, summing to 9.4 min.", "BoltzTraP2, band interpolation and Boltzmann transport (68 atoms, 9 bands, 140 irreducible k-points): 4 s on 4 vCPUs (AMD EPYC).", "Together these used 2.5 vCPU-hours."]}}